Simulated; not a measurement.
{"formula": "C8HCsN4O2", "space_group": "P-1", "property": "infrared spectrum", "method": {"name": "r²SCAN+rVV10, from the harmonic vibrations at Γ and the Born charges, with the response to a field in r²SCAN", "program": "dft", "known_error": "In our tests of r²SCAN on 200 measured infrared and Raman lines of 41 crystals, half of the frequencies were within 1.6% and nine in ten within 7%, soft ones worst, but no intensity was compared with a measurement."}, "notes": ["By symmetry, the optical modes are 48Ag, seen in Raman spectra alone; and 45Au, seen in infrared spectra alone.", "Only a few kinds of bond are examined in naming a mode's motion, so it may also stretch others.", "The lines are at their harmonic, transverse frequencies. Stability away from Γ wasn't calculated. Intensities are areas, averaged over directions and for a mole of the formula as it's written. A relative one has the largest as 100, and is null where symmetry forbids the line. Only the main shares of the kinetic energy are given.", "Harmonic stretches of bonds to H lie several per cent above the real ones.", "The remaining notes are on the crystal's structure and ground state.", "The gap in r²SCAN+rVV10 is typically 20 to 30% too narrow, by our tests."], "values": {"infrared_active_lines": 45, "strongest_line_cm-1": 3173, "its_intensity_km_per_mol": 3122, "total_intensity_km_per_mol": 9803, "highest_polar_longitudinal_frequency_cm-1": 3205, "lines": [{"frequency_cm-1": 35, "symmetry": "Ag", "relative_intensity": null, "raman_active": true, "kinetic_energy": "Cs 89%"}, {"frequency_cm-1": 46, "symmetry": "Au", "relative_intensity": 0, "raman_active": false, "kinetic_energy": "Cs 45%, C 26%, N 16%"}, {"frequency_cm-1": 51, "symmetry": "Ag", "relative_intensity": null, "raman_active": true, "kinetic_energy": "Cs 72%, C 16%"}, {"frequency_cm-1": 57, "symmetry": "Au", "relative_intensity": 0, "raman_active": false, "kinetic_energy": "Cs 51%, C 24%, N 17%"}, {"frequency_cm-1": 57, "symmetry": "Ag", "relative_intensity": null, "raman_active": true, "kinetic_energy": "Cs 85%"}, {"frequency_cm-1": 69, "symmetry": "Ag", "relative_intensity": null, "raman_active": true, "kinetic_energy": "O 42%, N 30%, C 23%", "motion": "turns C₈HO₂N₄ groups"}, {"frequency_cm-1": 75, "symmetry": "Au", "relative_intensity": 0, "raman_active": false, "kinetic_energy": "N 39%, O 29%, C 26%", "motion": "turns C₈HO₂N₄ groups"}, {"frequency_cm-1": 80, "symmetry": "Ag", "relative_intensity": null, "raman_active": true, "kinetic_energy": "C 37%, Cs 26%, N 21%", "motion": "shifts C₈HO₂N₄ groups"}, {"frequency_cm-1": 85, "symmetry": "Au", "relative_intensity": 1, "raman_active": false, "kinetic_energy": "Cs 45%, N 22%, C 22%"}, {"frequency_cm-1": 94, "symmetry": "Au", "relative_intensity": 0, "raman_active": false, "kinetic_energy": "N 50%, C 25%", "motion": "turns C₈HO₂N₄ groups"}, {"frequency_cm-1": 95, "symmetry": "Ag", "relative_intensity": null, "raman_active": true, "kinetic_energy": "C 36%, N 36%, O 18%"}, {"frequency_cm-1": 106, "symmetry": "Ag", "relative_intensity": null, "raman_active": true, "kinetic_energy": "N 55%, C 28%"}, {"frequency_cm-1": 108, "symmetry": "Au", "relative_intensity": 0, "raman_active": false, "kinetic_energy": "N 55%, C 23%"}, {"frequency_cm-1": 114, "symmetry": "Ag", "relative_intensity": null, "raman_active": true, "kinetic_energy": "N 56%, C 25%, O 15%", "motion": "bends C₈HO₂N₄ groups"}, {"frequency_cm-1": 120, "symmetry": "Ag", "relative_intensity": null, "raman_active": true, "kinetic_energy": "N 54%, C 29%"}, {"frequency_cm-1": 123, "symmetry": "Ag", "relative_intensity": null, "raman_active": true, "kinetic_energy": "N 45%, C 29%, O 24%", "motion": "bends C₈HO₂N₄ groups"}, {"frequency_cm-1": 125, "symmetry": "Au", "relative_intensity": 0, "raman_active": false, "kinetic_energy": "O 50%, N 35%", "motion": "bends C₈HO₂N₄ groups"}, {"frequency_cm-1": 127, "symmetry": "Au", "relative_intensity": 0, "raman_active": false, "kinetic_energy": "N 51%, O 25%, C 23%", "motion": "turns C₈HO₂N₄ groups"}, {"frequency_cm-1": 141, "symmetry": "Ag", "relative_intensity": null, "raman_active": true, "kinetic_energy": "O 42%, N 37%, C 21%", "motion": "turns C₈HO₂N₄ groups"}, {"frequency_cm-1": 143, "symmetry": "Au", "relative_intensity": 0, "raman_active": false, "kinetic_energy": "N 62%, O 19%, C 17%", "motion": "bends C₈HO₂N₄ groups"}, {"frequency_cm-1": 152, "symmetry": "Au", "relative_intensity": 0, "raman_active": false, "kinetic_energy": "N 73%, C 20%", "motion": "bends C₈HO₂N₄ groups"}, {"frequency_cm-1": 159, "symmetry": "Ag", "relative_intensity": null, "raman_active": true, "kinetic_energy": "N 76%, C 20%", "motion": "bends C₈HO₂N₄ groups"}, {"frequency_cm-1": 173, "symmetry": "Au", "relative_intensity": 1, "raman_active": false, "kinetic_energy": "N 42%, C 30%, O 28%", "motion": "bends C₈HO₂N₄ groups"}, {"frequency_cm-1": 182, "symmetry": "Au", "relative_intensity": 0, "raman_active": false, "kinetic_energy": "N 70%, O 16%", "motion": "bends C₈HO₂N₄ groups"}, {"frequency_cm-1": 184, "symmetry": "Ag", "relative_intensity": null, "raman_active": true, "kinetic_energy": "N 50%, C 27%, O 22%", "motion": "bends C₈HO₂N₄ groups"}, {"frequency_cm-1": 191, "symmetry": "Ag", "relative_intensity": null, "raman_active": true, "kinetic_energy": "N 46%, C 40%", "motion": "bends C₈HO₂N₄ groups"}, {"frequency_cm-1": 195, "symmetry": "Ag", "relative_intensity": null, "raman_active": true, "kinetic_energy": "N 67%, C 26%", "motion": "bends C₈HO₂N₄ groups"}, {"frequency_cm-1": 212, "symmetry": "Ag", "relative_intensity": null, "raman_active": true, "kinetic_energy": "N 70%, O 19%", "motion": "bends C₈HO₂N₄ groups"}, {"frequency_cm-1": 222, "symmetry": "Au", "relative_intensity": 0, "raman_active": false, "kinetic_energy": "N 58%, C 31%", "motion": "bends C₈HO₂N₄ groups"}, {"frequency_cm-1": 257, "symmetry": "Ag", "relative_intensity": null, "raman_active": true, "kinetic_energy": "C 43%, O 35%, N 22%", "motion": "bends C₈HO₂N₄ groups"}, {"frequency_cm-1": 259, "symmetry": "Au", "relative_intensity": 0, "raman_active": false, "kinetic_energy": "C 49%, O 26%, N 25%", "motion": "bends C₈HO₂N₄ groups"}, {"frequency_cm-1": 263, "symmetry": "Au", "relative_intensity": 0, "raman_active": false, "kinetic_energy": "C 58%, N 30%", "motion": "bends C₈HO₂N₄ groups"}, {"frequency_cm-1": 267, "symmetry": "Ag", "relative_intensity": null, "raman_active": true, "kinetic_energy": "C 76%, N 16%", "motion": "bends C₈HO₂N₄ groups"}, {"frequency_cm-1": 375, "symmetry": "Ag", "relative_intensity": null, "raman_active": true, "kinetic_energy": "O 71%, C 18%", "motion": "bends C₈HO₂N₄ groups"}, {"frequency_cm-1": 385, "symmetry": "Au", "relative_intensity": 2, "raman_active": false, "kinetic_energy": "O 57%, C 30%", "motion": "bends C₈HO₂N₄ groups"}, {"frequency_cm-1": 421, "symmetry": "Ag", "relative_intensity": null, "raman_active": true, "kinetic_energy": "C 62%, N 24%", "motion": "bends C₈HO₂N₄ groups"}, {"frequency_cm-1": 425, "symmetry": "Au", "relative_intensity": 1, "raman_active": false, "kinetic_energy": "C 54%, N 26%, O 20%", "motion": "bends C₈HO₂N₄ groups"}, {"frequency_cm-1": 447, "symmetry": "Ag", "relative_intensity": null, "raman_active": true, "kinetic_energy": "C 82%", "motion": "bends C₈HO₂N₄ groups"}, {"frequency_cm-1": 453, "symmetry": "Au", "relative_intensity": 0, "raman_active": false, "kinetic_energy": "C 82%", "motion": "bends C₈HO₂N₄ groups"}, {"frequency_cm-1": 481, "symmetry": "Au", "relative_intensity": 0, "raman_active": false, "kinetic_energy": "C 66%, O 21%", "motion": "bends C₈HO₂N₄ groups"}, {"frequency_cm-1": 482, "symmetry": "Ag", "relative_intensity": null, "raman_active": true, "kinetic_energy": "C 63%, O 23%", "motion": "bends C₈HO₂N₄ groups"}, {"frequency_cm-1": 491, "symmetry": "Ag", "relative_intensity": null, "raman_active": true, "kinetic_energy": "C 84%, N 16%", "motion": "bends C₈HO₂N₄ groups"}, {"frequency_cm-1": 492, "symmetry": "Au", "relative_intensity": 0, "raman_active": false, "kinetic_energy": "C 83%, N 16%", "motion": "bends C₈HO₂N₄ groups"}, {"frequency_cm-1": 498, "symmetry": "Ag", "relative_intensity": null, "raman_active": true, "kinetic_energy": "C 75%, N 21%", "motion": "bends C₈HO₂N₄ groups"}, {"frequency_cm-1": 498, "symmetry": "Au", "relative_intensity": 0, "raman_active": false, "kinetic_energy": "C 76%, N 20%", "motion": "bends C₈HO₂N₄ groups"}, {"frequency_cm-1": 561, "symmetry": "Ag", "relative_intensity": null, "raman_active": true, "kinetic_energy": "C 89%", "motion": "bends C₈HO₂N₄ groups"}, {"frequency_cm-1": 566, "symmetry": "Au", "relative_intensity": 0, "raman_active": false, "kinetic_energy": "C 90%", "motion": "bends C₈HO₂N₄ groups"}, {"frequency_cm-1": 596, "symmetry": "Au", "relative_intensity": 1, "raman_active": false, "kinetic_energy": "C 46%, O 28%, N 24%"}, {"frequency_cm-1": 601, "symmetry": "Ag", "relative_intensity": null, "raman_active": true, "kinetic_energy": "C 50%, N 25%, O 24%"}, {"frequency_cm-1": 622, "symmetry": "Au", "relative_intensity": 1, "raman_active": false, "kinetic_energy": "C 94%", "motion": "bends C₈HO₂N₄ groups"}, {"frequency_cm-1": 624, "symmetry": "Ag", "relative_intensity": null, "raman_active": true, "kinetic_energy": "C 94%", "motion": "bends C₈HO₂N₄ groups"}, {"frequency_cm-1": 631, "symmetry": "Ag", "relative_intensity": null, "raman_active": true, "kinetic_energy": "C 68%, N 30%", "motion": "bends C₈HO₂N₄ groups"}, {"frequency_cm-1": 632, "symmetry": "Au", "relative_intensity": 0, "raman_active": false, "kinetic_energy": "C 70%, N 28%", "motion": "bends C₈HO₂N₄ groups"}, {"frequency_cm-1": 657, "symmetry": "Ag", "relative_intensity": null, "raman_active": true, "kinetic_energy": "O 39%, C 33%, N 25%", "motion": "bends C₈HO₂N₄ groups"}, {"frequency_cm-1": 661, "symmetry": "Au", "relative_intensity": 13, "raman_active": false, "kinetic_energy": "O 38%, C 33%, N 27%", "motion": "bends C₈HO₂N₄ groups"}, {"frequency_cm-1": 736, "symmetry": "Ag", "relative_intensity": null, "raman_active": true, "kinetic_energy": "C 56%, N 20%", "motion": "bends C₈HO₂N₄ groups"}, {"frequency_cm-1": 746, "symmetry": "Au", "relative_intensity": 2, "raman_active": false, "kinetic_energy": "C 84%", "motion": "bends C₈HO₂N₄ groups"}, {"frequency_cm-1": 749, "symmetry": "Au", "relative_intensity": 0, "raman_active": false, "kinetic_energy": "C 56%, N 20%, O 16%", "motion": "bends C₈HO₂N₄ groups"}, {"frequency_cm-1": 750, "symmetry": "Ag", "relative_intensity": null, "raman_active": true, "kinetic_energy": "C 80%", "motion": "bends C₈HO₂N₄ groups"}, {"frequency_cm-1": 790, "symmetry": "Au", "relative_intensity": 0, "raman_active": false, "kinetic_energy": "C 93%", "motion": "bends C₈HO₂N₄ groups"}, {"frequency_cm-1": 791, "symmetry": "Ag", "relative_intensity": null, "raman_active": true, "kinetic_energy": "C 93%", "motion": "bends C₈HO₂N₄ groups"}, {"frequency_cm-1": 793, "symmetry": "Ag", "relative_intensity": null, "raman_active": true, "kinetic_energy": "H 92%", "motion": "bends C₈HO₂N₄ groups"}, {"frequency_cm-1": 820, "symmetry": "Au", "relative_intensity": 7, "raman_active": false, "kinetic_energy": "H 95%", "motion": "bends C₈HO₂N₄ groups"}, {"frequency_cm-1": 896, "symmetry": "Au", "relative_intensity": 0, "raman_active": false, "kinetic_energy": "C 74%, N 17%", "motion": "stretches C–C"}, {"frequency_cm-1": 897, "symmetry": "Ag", "relative_intensity": null, "raman_active": true, "kinetic_energy": "C 74%, N 17%", "motion": "stretches C–C"}, {"frequency_cm-1": 1001, "symmetry": "Au", "relative_intensity": 4, "raman_active": false, "kinetic_energy": "C 68%, N 19%", "motion": "stretches C–C"}, {"frequency_cm-1": 1002, "symmetry": "Ag", "relative_intensity": null, "raman_active": true, "kinetic_energy": "C 68%, N 20%", "motion": "stretches C–C"}, {"frequency_cm-1": 1114, "symmetry": "Au", "relative_intensity": 2, "raman_active": false, "kinetic_energy": "C 49%, N 37%", "motion": "stretches C–N antisymmetrically"}, {"frequency_cm-1": 1119, "symmetry": "Ag", "relative_intensity": null, "raman_active": true, "kinetic_energy": "C 49%, N 38%", "motion": "stretches C–N antisymmetrically"}, {"frequency_cm-1": 1231, "symmetry": "Au", "relative_intensity": 1, "raman_active": false, "kinetic_energy": "C 85%", "motion": "stretches C–C antisymmetrically"}, {"frequency_cm-1": 1232, "symmetry": "Ag", "relative_intensity": null, "raman_active": true, "kinetic_energy": "C 84%", "motion": "stretches C–C antisymmetrically"}, {"frequency_cm-1": 1249, "symmetry": "Ag", "relative_intensity": null, "raman_active": true, "kinetic_energy": "C 85%, N 15%", "motion": "stretches C–C antisymmetrically"}, {"frequency_cm-1": 1249, "symmetry": "Au", "relative_intensity": 0, "raman_active": false, "kinetic_energy": "C 85%", "motion": "stretches C–C antisymmetrically"}, {"frequency_cm-1": 1346, "symmetry": "Ag", "relative_intensity": null, "raman_active": true, "kinetic_energy": "C 71%, N 22%", "motion": "stretches C–N symmetrically"}, {"frequency_cm-1": 1351, "symmetry": "Au", "relative_intensity": 33, "raman_active": false, "kinetic_energy": "C 71%, N 24%", "motion": "stretches C–N symmetrically"}, {"frequency_cm-1": 1427, "symmetry": "Ag", "relative_intensity": null, "raman_active": true, "kinetic_energy": "C 85%", "motion": "stretches C–C antisymmetrically"}, {"frequency_cm-1": 1429, "symmetry": "Au", "relative_intensity": 5, "raman_active": false, "kinetic_energy": "C 91%", "motion": "stretches C–C antisymmetrically"}, {"frequency_cm-1": 1438, "symmetry": "Au", "relative_intensity": 0, "raman_active": false, "kinetic_energy": "H 65%, N 20%", "motion": "bends C₈HO₂N₄ groups"}, {"frequency_cm-1": 1452, "symmetry": "Ag", "relative_intensity": null, "raman_active": true, "kinetic_energy": "H 52%, N 17%, C 17%", "motion": "bends C₈HO₂N₄ groups"}, {"frequency_cm-1": 1585, "symmetry": "Ag", "relative_intensity": null, "raman_active": true, "kinetic_energy": "C 96%", "motion": "stretches C–C antisymmetrically"}, {"frequency_cm-1": 1585, "symmetry": "Au", "relative_intensity": 41, "raman_active": false, "kinetic_energy": "C 97%", "motion": "stretches C–C antisymmetrically"}, {"frequency_cm-1": 1694, "symmetry": "Ag", "relative_intensity": null, "raman_active": true, "kinetic_energy": "C 65%, O 22%", "motion": "stretches C–O"}, {"frequency_cm-1": 1697, "symmetry": "Au", "relative_intensity": 52, "raman_active": false, "kinetic_energy": "C 67%, O 26%", "motion": "stretches C–O"}, {"frequency_cm-1": 1770, "symmetry": "Ag", "relative_intensity": null, "raman_active": true, "kinetic_energy": "C 67%, O 30%", "motion": "stretches C–O"}, {"frequency_cm-1": 1770, "symmetry": "Au", "relative_intensity": 11, "raman_active": false, "kinetic_energy": "C 69%, O 31%", "motion": "stretches C–O"}, {"frequency_cm-1": 2241, "symmetry": "Ag", "relative_intensity": null, "raman_active": true, "kinetic_energy": "C 63%, N 37%", "motion": "stretches C–N"}, {"frequency_cm-1": 2243, "symmetry": "Au", "relative_intensity": 7, "raman_active": false, "kinetic_energy": "C 63%, N 37%", "motion": "stretches C–N"}, {"frequency_cm-1": 2254, "symmetry": "Au", "relative_intensity": 13, "raman_active": false, "kinetic_energy": "C 64%, N 36%", "motion": "stretches C–N"}, {"frequency_cm-1": 2256, "symmetry": "Ag", "relative_intensity": null, "raman_active": true, "kinetic_energy": "C 63%, N 37%", "motion": "stretches C–N"}, {"frequency_cm-1": 2274, "symmetry": "Au", "relative_intensity": 10, "raman_active": false, "kinetic_energy": "C 64%, N 36%", "motion": "stretches C–N"}, {"frequency_cm-1": 2275, "symmetry": "Ag", "relative_intensity": null, "raman_active": true, "kinetic_energy": "C 64%, N 36%", "motion": "stretches C–N"}, {"frequency_cm-1": 3148, "symmetry": "Ag", "relative_intensity": null, "raman_active": true, "kinetic_energy": "H 91%", "motion": "stretches N–H"}, {"frequency_cm-1": 3173, "symmetry": "Au", "relative_intensity": 100, "raman_active": false, "kinetic_energy": "H 92%", "motion": "stretches N–H"}]}, "structure": {"cell": {"a": 5.764, "b": 9.14, "c": 9.447, "alpha": 111.22, "beta": 89.5, "gamma": 101.67}, "sites": [["Cs", "2i", 0.1181, 0.2827, 0.0066], ["C", "2i", 0.2065, 0.3638, 0.456], ["C", "2i", 0.2571, 0.9293, 0.5864], ["C", "2i", 0.2931, 0.7377, 0.3568], ["C", "2i", 0.3514, 0.4683, 0.719], ["C", "2i", 0.3652, 0.3637, 0.5685], ["C", "2i", 0.4191, 0.0887, 0.2519], ["C", "2i", 0.446, 0.8552, 0.6095], ["C", "2i", 0.4753, 0.7378, 0.4712], ["O", "2i", 0.1843, 0.0422, 0.678], ["O", "2i", 0.2601, 0.6543, 0.2225], ["N", "2i", 0.0792, 0.3617, 0.3605], ["N", "2i", 0.171, 0.8529, 0.435], ["N", "2i", 0.3044, 0.0368, 0.1374], ["N", "2i", 0.3302, 0.5544, 0.8413], ["H", "2i", 0.0409, 0.8867, 0.3871]], "relaxed_in": "r²SCAN+rVV10", "starting_structure": "a measured one from the Crystallography Open Database"}, "ground_state": {"method": "r²SCAN+rVV10", "program": "dft", "energy_above_hull_meV_per_atom": 283, "magnetic_order": "none"}, "notes_on_the_results": {"notes": ["The Born charges, as means over directions and each element's atoms, are 1.48 for Cs, 0.50 for C, −1.34 for O, −0.89 for N and 0.76 for H. A line's dipole needn't follow from the mean Born charges, since their principal values run from 1.23 to 1.93 for Cs, from −2.52 to 4.04 for C, from −3.42 to −0.51 for O, from −1.90 to −0.34 for N and from 0.11 to 1.77 for H."]}, "run_times": {"this_property": ["r²SCAN+rVV10 finite-difference Γ-point phonons with their ground state (32 atoms, 45 k-points): 17 min on 16 vCPUs (Intel Xeon).", "r²SCAN DFPT permittivity and Born charges with their ground state (32 atoms, 45 k-points, further k-points of its own for the field's response): 57 s on 16 vCPUs (Intel Xeon).", "Together these used 4.9 vCPU-hours."]}}